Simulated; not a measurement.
{"formula": "Nb", "space_group": "Im-3m", "property": "phonon-limited electrical resistivity", "method": {"name": "Harmonic phonons and their coupling to the electrons by linear response in r²SCAN, without spin–orbit coupling, and then the Boltzmann equation, whose result our own script scales to the converged plasma energy", "program": "dft", "known_error": "In our tests it gave 0.8 to 1.4 times the measured resistivities of 15 elements, and over twice that of Cd."}, "notes": ["The mesh of phonons stands for a supercell 17 Å wide. The electrons' smearing of 0.4 eV, with which the phonons were calculated, can hide a weak charge-density wave.", "In our tests on 20 superconductors, λ in r²SCAN was typically 1.5 times the value inferred from experiment."], "caution": "Some of these results are doubtful; see the notes after them.", "structure": {"cell": {"a": 3.302}, "sites": [["Nb", "2a", 0, 0, 0]], "relaxed_in": "r²SCAN", "starting_structure": "a measured one from the Crystallography Open Database"}, "values": {"resistivity_300K_microohm_cm": 19, "resistivity_rise_300K_percent_per_K": 0.35, "resistivity_77K_microohm_cm": 3.4, "resistivity_of_8nm_wire_along_best_of_three_axes_300K_microohm_cm": 25, "current_weighted_mean_free_path_300K_nm": 2.4, "drude_lifetime_300K_fs": 3.0, "electronic_thermal_conductivity_by_wiedemann_franz_300K_W_per_m_K": 38, "plasma_energy_eV": 9.3, "root_mean_square_fermi_speed_1e6_m_per_s": 0.65, "states_of_both_spins_at_fermi_level_per_eV_per_atom": 1.39, "electron_phonon_coupling_lambda": 1.6, "transport_electron_phonon_coupling": 1.43, "phonon_energy_below_which_half_of_the_transport_coupling_lies_meV": 15}, "measured": ["Measured: electron–phonon coupling constant 1.03 (tunnelling, fully oxidized Al barrier junction, conventional tunnel junction).", "Measured: electron–phonon coupling constant 1.22 (inversion of superconducting tunnelling spectra).", "Measured: plasma energy 7.21 eV (from infrared Drude fit, optical).", "Measured: resistivity 15 μΩ cm (298 K).", "Measured: resistivity 14.5 μΩ cm (295 K).", "Measured: resistivity 12.5 μΩ cm (standard conditions)."], "ground_state": {"method": "r²SCAN", "program": "dft", "energy_above_hull_meV_per_atom": 0, "magnetic_order": "none"}, "notes_on_the_results": {"notes": ["In μΩ cm, the resistivity is 1207 times the transport coupling, λ_tr, over the square of the plasma energy in eV, times 0.97 for how fully 300 K excites the phonons, and times 0.98 for the rest: the current favours the states that scatter least, and the bands change within kT of the Fermi level. The rise with temperature and the value at 77 K are by Ziman's formula, which at 77 K lay 10 to 80% above the full Boltzmann equation in our tests.", "The mean free path is so short that a real crystal's resistivity would begin to saturate, below the value given. The wire is a square one, whose walls scatter every electron diffusely.", "The mean free path isn't scaled to the converged plasma energy, and its convergence with the mesh for the Fermi surface wasn't checked. With an eighth of the points on the mesh for the Fermi surface, the resistivity comes out within 1%, and the wire's differs by 1%. The full mesh's density of states is within 3% of the converged one. A narrower mesh of phonons, which stands for a supercell 14 Å wide, gave a λ that differs by 2%. Plainly interpolated, some of that run's phonons came out imaginary, and none of this one's do.", "Its λ is over 1.3, and one so large is often overstated. In our test, three compounds with one got about two to four times the λ that measurements give. The resistivity rises with λ."]}, "run_times": {"this_property": ["r²SCAN single point (1 atom, 8×8×8 k-mesh): 1 s on 4 vCPUs (Intel Xeon).", "r²SCAN relaxation, 2 runs (1 atom): 2 s (17×17×17 k-mesh, 2 steps) and 6 s (23×23×23 k-mesh, 4 steps) on 4 vCPUs.", "r²SCAN DFPT electron–phonon coupling with its ground state, Boltzmann resistivity and Eliashberg equations, 2 runs (1 atom): 7.3 min (15×15×15 k-mesh, 5×5×5 q-mesh, 42×42×42 fine k- and q-mesh) and 16 min (18×18×18 k-mesh, 6×6×6 q-mesh, 48×48×48 fine k- and q-mesh) on 16 vCPUs (Intel Xeon).", "Together these used 6.1 vCPU-hours."]}}